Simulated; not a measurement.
{"formula": "AgCd2PuO6", "space_group": "R3", "property": "relaxed structure and formation energy", "method": {"name": "r²SCAN", "program": "dft", "known_error": "On compounds of Pa to Cm in our tests, with or without rVV10, it missed over 50 measured formation enthalpies by 0.07 to 0.08 eV per atom and 147 volumes by 2.2% on average."}, "notes": ["A learned potential took the relaxation's first steps, and DFT finished it. No distortion of lower symmetry was looked for, except any that an order of spins or orbitals brings, so the crystal may be unstable against one.", "The values with spin–orbit coupling rest on a further run, with no atom moved and the spins started along c. All the others leave it out. With Pa to Cm we haven't tested the coupling's effect on the formation energy against measurement, and it can differ much between functionals and between programs.", "The hull is built from a list of measured and predicted phases of these elements, in the same method. Most of those were relaxed by a learned potential and then loosely by DFT, which in a few left the potential's cell as it was.", "In our tests the cohesive energies of 22 transition metals missed by 0.4 eV per atom on average, and a compound carries its elements' errors in proportion.", "In our tests the cohesive energies of Th to Cm missed by up to 1 eV per atom.", "The density takes Pu's mass number as 244.", "A label such as Cd1 counts that element's sites, in the structure's order.", "Our list of phases has no other structure of this formula, so none was compared.", "A partly filled 5f shell has several states in r²SCAN, and a calculation can end in one that is up to 0.1 eV per atom above the lowest, with another gap and another ranking of the magnetic orders.", "The moments on plutonium are the spins alone, without the orbital moment, which opposes the spin and is usually as large or larger. The real moments on plutonium, and their order, may be quite different, or they may vanish.", "Plutonium has no stable isotope, so this crystal is radioactive.", "Its gap is called direct or indirect in the zone of the magnetic cell, which is twice as large as the crystal's primitive cell and folds its bands. r²SCAN puts the filled 5f levels of plutonium too high and the empty ones too low, so the real gap may be much wider than r²SCAN's, as it was by 1.5 to 2 eV in our tests of three dioxides.", "r²SCAN can choose the wrong magnetic order, or give one to a crystal that really has none."], "structure": {"cell": {"a": 5.673, "c": 15.059}, "sites": [["Ag", "3a", 0, 0, 0], ["Cd", "3a", 0, 0, 0.2089], ["Cd", "3a", 0, 0, 0.7223], ["Pu", "3a", 0, 0, 0.5119], ["O", "9b", 0.007, 0.7239, 0.595], ["O", "9b", 0.0436, 0.3525, 0.1064]], "relaxed_in": "r²SCAN", "before_relaxation": {"source": "a calculated one from the Alexandria database", "space_group": "R3", "cell": {"a": 5.735, "c": 15.355}, "sites": [["Ag", "3a", 0, 0, 0], ["Cd", "3a", 0, 0, 0.2079], ["Cd", "3a", 0, 0, 0.7215], ["Pu", "3a", 0, 0, 0.5124], ["O", "9b", 0.0078, 0.7243, 0.5947], ["O", "9b", 0.0439, 0.3546, 0.1072]]}}, "values": {"formation_energy_eV_per_atom": -1.56, "energy_above_hull_meV_per_atom": 56, "cohesive_energy_eV_per_atom": 4.09, "band_gap_eV": 0.85, "gap_is_direct": false, "least_direct_gap_eV": 1.01, "density_g_per_cm3": 7.99, "volume_Å3_per_atom": 13.99, "magnetic_order": "antiferromagnetic", "kind_of_order_is_decided_in_this_method": true, "net_moment_μB_per_formula_unit": 0.0, "formation_energy_with_spin_orbit_eV_per_atom": -1.62, "band_gap_with_spin_orbit_eV": 0.81, "dimensions_of_bonding": 3, "is_polar": true, "nearest_neighbours_Å": {"Pu–O": 2.02, "Cd–O": 2.22, "Ag–O": 2.3}, "neighbours": {"Ag": "6 O (3 at 2.30 and 3 at 2.48 Å) [AgO₆ octahedron, angles 83 to 100°]", "Cd1": "6 O (3 at 2.23 and 3 at 2.44 Å) [CdO₆ octahedron, angles 74 to 108°]", "Cd2": "6 O (3 at 2.22 and 3 at 2.49 Å) [CdO₆ octahedron, uneven bonds, angles 67 to 109°]", "Pu": "6 O (3 at 2.02 and 3 at 2.03 Å) [PuO₆ octahedron, angles 86 to 94°]", "O1": "1 Pu at 2.02 Å, 2 Cd at 2.23 and 2.49 Å and 1 Ag at 2.30 Å", "O2": "1 Pu at 2.03 Å, 2 Cd at 2.22 and 2.44 Å and 1 Ag at 2.48 Å"}, "shortest_distances_of_other_pairs_Å": {"Ag–Cd": 3.15, "Cd–Pu": 3.17}, "lowest_mixture_of_other_formulas": [{"formula": "Ag2CdO4", "space_group": "I4_1/a", "share_of_atoms": 0.35, "formation_energy_eV_per_atom": -0.468, "structure_is_by_analogy": true}, {"formula": "CdPuO4", "space_group": "Cmmm", "share_of_atoms": 0.3, "formation_energy_eV_per_atom": -2.216, "structure_is_by_analogy": true}, {"formula": "CdO", "space_group": "Fm-3m", "share_of_atoms": 0.2, "formation_energy_eV_per_atom": -1.257, "structure_is_from": "the Materials Project"}, {"formula": "PuO2", "space_group": "Fm-3m", "share_of_atoms": 0.15, "formation_energy_eV_per_atom": -3.581, "structure_is_from": "the Materials Project"}], "energy_above_that_mixture_meV_per_atom": 56}, "notes_on_the_results": {"notes": ["Through its 6 O, Ag shares a face with 1 Cd, edges with 3 Cd, and corners with 3 Cd and 6 Pu. Through its 6 O, Cd1 shares a face with 1 Ag, edges with 3 Pu, and corners with 3 Ag and 6 Cd (Cd–O–Cd 118 to 128°). Through its 6 O, Cd2 shares a face with 1 Pu, edges with 3 Ag, and corners with 6 Cd (Cd–O–Cd 118 to 128°) and 3 Pu. Through its 6 O, Pu shares a face with 1 Cd, edges with 3 Cd, and corners with 6 Ag and 3 Cd.", "The formation energy is relative to fcc Ag, hcp Cd, distorted δ-Pu (not its usual form, antiferromagnetic in r²SCAN, unlike the real metal) and O₂ molecules."]}, "run_times": {"relaxation_and_ground_state": ["The learned potential PET-OMat, first guess at the structure, which DFT may not use (10 atoms): 8 s on 4 vCPUs (Intel Xeon).", "r²SCAN single point, 5 runs: from 7 s (10 atoms, 5×5×5 k-mesh, light settings) to 78 s (20 atoms, 64 k-points, spin-polarised, light settings) on 4 vCPUs (Intel Xeon), summing to 3.7 min.", "r²SCAN single point, 10 runs (spin-polarised): from 24 s (10 atoms, 320 k-points) to 3.0 min (20 atoms, 64 k-points, light settings) on 16 vCPUs, summing to 9.2 min.", "r²SCAN relaxation (10 atoms, 5×5×5 k-mesh, spin-polarised, 9 steps): 91 s on 16 vCPUs (Intel Xeon).", "r²SCAN single point with band energies, 3 runs (20 atoms, spin-polarised): from 24 s (49 k-points, bands at 10 k-points) to 3.0 min (196 k-points, bands at 99 k-points) on 16 vCPUs, summing to 4.2 min.", "r²SCAN+SOC single point with band energies (20 atoms, 49 k-points, bands at 10 k-points): 2.7 min on 16 vCPUs (Intel Xeon).", "Together these used 5.0 vCPU-hours."]}}